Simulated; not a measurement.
{"formula": "ScMnCoC2", "space_group": "I-4m2", "property": "relaxed structure and formation energy", "method": {"name": "r²SCAN", "program": "dft", "known_error": "On alloys and other crystals with few anions or none in our tests, it missed measured formation enthalpies by 0.05 eV per atom and volumes by 1.5% on average. Its competing phases and elements may have used any of our builds. Put on one zero, their energies agreed within 0.13 meV per atom in nine of ten, but about one magnetic run in fifty ended in another state."}, "notes": ["The hull is built from a list of measured and predicted phases of these elements, in the same method. Most of those were relaxed by a learned potential and then loosely by DFT, which in a few left the potential's cell as it was.", "In our tests the cohesive energies of 22 transition metals missed by 0.4 eV per atom on average, and a compound carries its elements' errors in proportion.", "The states at the Fermi level are averaged over about 0.1 eV.", "Our list of phases has no other structure of this formula, so none was compared.", "r²SCAN puts the magnetic metals Cr, Fe and Co too low in energy beside many of their compounds, so one that has been made can seem unstable, most of all where that element is among its competing phases. In our tests, the formation energies of CoSb, Co₂P, Zr₂Co, HfCo₂, FeGe, FeSi and Cr₃Si lay about 0.1 to 0.2 eV per atom above measured ones, but those of Pt's alloys with Cr or Fe (CrPt₃, FePt, FePt₃ and Fe₃Pt) lay about as far below."], "values": {"formation_energy_eV_per_atom": -0.089, "energy_above_hull_meV_per_atom": 267, "cohesive_energy_eV_per_atom": 5.53, "band_gap_eV": 0.0, "states_at_fermi_level_per_eV_per_atom": 0.47, "unenhanced_sommerfeld_coefficient_mJ_per_K2_per_mol_of_atoms": 1.12, "density_g_per_cm3": 5.9, "volume_Å3_per_atom": 10.29, "magnetic_order": "none", "dimensions_of_bonding": 3, "is_polar": false, "nearest_neighbours_Å": {"Co–C": 1.91, "Mn–C": 1.91, "Sc–C": 2.76}, "neighbours": {"Sc": "8 C at 2.76 Å, 4 Mn at 2.80 Å, 4 Co at 2.80 Å and 4 Sc at 3.40 Å [distorted ScC₈ cube; 2 more C at 3.09 Å]", "Mn": "4 C at 1.91 Å, 4 Co at 2.41 Å and 4 Sc at 2.80 Å [MnC₄ tetrahedron, angles 102 to 126°]", "Co": "4 C at 1.91 Å, 4 Mn at 2.41 Å and 4 Sc at 2.80 Å [CoC₄ tetrahedron, angles 102 to 126°]", "C": "2 Mn at 1.91 Å, 2 Co at 1.91 Å and 4 Sc at 2.76 Å"}, "shortest_distances_of_other_pairs_Å": {"Mn–Mn": 3.4, "Co–Co": 3.4}, "lowest_mixture_of_other_formulas": [{"formula": "Sc3CoC4", "space_group": "Immm", "share_of_atoms": 0.533, "formation_energy_eV_per_atom": -0.535, "structure_is_from": "the Materials Project"}, {"formula": "Mn2Co", "space_group": "I4/mmm", "share_of_atoms": 0.267, "formation_energy_eV_per_atom": -0.227, "structure_is_from": "our own calculations"}, {"formula": "C", "share_of_atoms": 0.133}, {"formula": "MnCo2", "space_group": "Cmmm", "share_of_atoms": 0.067, "formation_energy_eV_per_atom": -0.151, "structure_is_from": "our own calculations"}], "energy_above_that_mixture_meV_per_atom": 267}, "structure": {"cell": {"a": 3.405, "c": 8.872}, "sites": [["Sc", "2a", 0, 0, 0], ["Mn", "2c", 0, 0.5, 0.25], ["Co", "2d", 0, 0.5, 0.75], ["C", "4e", 0, 0, 0.3487]], "relaxed_in": "r²SCAN", "before_relaxation": {"source": "a guess, made by putting other elements into a known structure and scaling its cell", "space_group": "I-4m2", "cell": {"a": 3.473, "c": 8.959}, "sites": [["Sc", "2a", 0, 0, 0], ["Mn", "2c", 0, 0.5, 0.25], ["Co", "2d", 0, 0.5, 0.75], ["C", "4e", 0, 0, 0.3687]]}}, "notes_on_the_results": {"notes": ["DFT reaches this structure both by itself and after a learned potential has taken the relaxation's first steps. No distortion of lower symmetry was looked for, except any that an order of spins or orbitals brings, so the crystal may be unstable against one.", "Through its 8 C, Sc shares faces with 4 Sc, edges with 4 Sc, 4 Mn and 4 Co, and corners with 8 Mn and 8 Co. Through its 4 C, Mn shares edges with 4 Sc and 4 Co, and corners with 8 Sc and 4 Mn (Mn–C–Mn 126°). Through its 4 C, Co shares edges with 4 Sc and 4 Mn, and corners with 8 Sc and 4 Co (Co–C–Co 126°).", "The formation energy is relative to hcp Sc (ferromagnetic in r²SCAN, unlike the real metal; the moments lower that metal by about 40 meV per Sc atom), antiferromagnetic δ-Mn (lower in r²SCAN than its usual form), ferromagnetic fcc Co (lower in r²SCAN than its usual form) and graphite.", "No lower state came from starting with parallel or opposed spins. The first, coarse run had moments, which died in the relaxation."]}, "run_times": {"relaxation_and_ground_state": ["The learned potential PET-OMat, first guess at the structure, which DFT may not use (5 atoms): 11 s on 4 vCPUs (AMD EPYC).", "r²SCAN single point, 18 runs: from 6 s (5 atoms, 600 k-points, light settings) to 29 s (10 atoms, 300 k-points, spin-polarised, light settings) on 4 vCPUs (AMD EPYC), summing to 5.2 min.", "r²SCAN single point, 5 runs (spin-polarised, light settings): from 11 s (10 atoms, 288 k-points) to 30 s (20 atoms, 150 k-points) on 16 vCPUs (AMD EPYC), summing to 85 s.", "r²SCAN relaxation, 5 runs (5 atoms, spin-polarised): from 15 s (256 k-points, 7 steps) to 33 s (864 k-points, 6 steps) on 4 vCPUs (AMD EPYC), summing to 2.2 min.", "r²SCAN relaxation, 4 runs (spin-polarised): from 16 s (5 atoms, 800 k-points, 8 steps) to 36 s (10 atoms, 392 k-points, 10 steps) on 16 vCPUs (AMD EPYC), summing to 1.8 min.", "r²SCAN single point, 4 runs (spin-polarised): from 38 s (5 atoms, 200 k-points) to 92 s (5 atoms, 576 k-points, light settings) on 4 vCPUs (AMD EPYC), summing to 5.0 min.", "r²SCAN single point (20 atoms, 256 k-points, spin-polarised, light settings): 65 s on 16 vCPUs (AMD EPYC).", "r²SCAN single point with band energies (5 atoms, 864 k-points, bands at 348 k-points): 16 s on 4 vCPUs (AMD EPYC).", "Together these used 2.0 vCPU-hours."]}}